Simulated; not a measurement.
{"formula": "Ba2RhPtGa6", "space_group": "R-3m", "property": "plasma frequency and Fermi velocity", "method": {"name": "r²SCAN", "program": "The DFT code and BoltzTraP2 26.3.1", "known_error": "In our tests on 28 metals, its plasma frequencies missed the measured ones by 13% in the median and were mostly too high, most of all in the magnets Fe and FeSn, at 1.7 and 2.6 times the measured."}, "notes": ["BoltzTraP2 interpolated the bands from 288 irreducible k-points. The sums over the Fermi surface are at 300 K, without spin–orbit coupling. The plasma frequency is Drude's, unscreened. All electrons are taken to have one mean free path λ, which isn't calculated. Correlations that make electrons heavier are left out."], "values": {"plasma_frequency_eV": 2.33, "rms_fermi_velocity_1e5_m_per_s": 3.44, "resistivity_times_mean_free_path_1e-16_ohm_m2": 33.8, "lowest_plasma_frequency_eV": 2.2, "highest_plasma_frequency_eV": 2.4, "resistivity_times_mean_free_path_along_best_axis_1e-16_ohm_m2": 33.7, "resistivity_times_mean_free_path_along_worst_axis_1e-16_ohm_m2": 34.1}, "structure": {"cell": {"a": 6.575, "c": 17.759}, "sites": [["Ba", "6c", 0, 0, 0.2062], ["Rh", "3a", 0, 0, 0], ["Pt", "3b", 0, 0, 0.5], ["Ga", "18h", 0.1347, 0.8653, 0.6158]], "relaxed_in": "r²SCAN", "starting_structure": "a calculated one from the Alexandria database"}, "ground_state": {"method": "r²SCAN", "program": "dft", "energy_above_hull_meV_per_atom": 28, "magnetic_order": "none"}, "notes_on_the_results": {"notes": ["The plasma frequency is 2.40 eV in the ab plane and 2.20 along c, with a root mean square of 2.33. On their own k-mesh, these sums have 0.39 states per eV and atom at the Fermi level.", "The resistivity times λ is 33.7 × 10⁻¹⁶ Ω m² in the ab plane and 34.1 along c, with a harmonic mean of 33.8."]}, "run_times": {"this_property": ["r²SCAN single point with band energies (10 atoms, 6×6×6 k-mesh, bands at 44 k-points): 19 s on 4 vCPUs (AMD EPYC).", "r²SCAN single point with band energies, 4 runs (10 atoms, 6×6×6 k-mesh): from 11 s (bands at 111 k-points) to 24 s (bands at 320 k-points) on 16 vCPUs (AMD EPYC), summing to 72 s.", "BoltzTraP2, band interpolation and Boltzmann transport, 3 runs (10 atoms, 4 bands): from 3 s (44 irreducible k-points) to 4 s (288 irreducible k-points) on 4 vCPUs (AMD EPYC), summing to 10 s.", "Together these used 21 vCPU-minutes."]}}